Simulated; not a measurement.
{"material": "amorphous B₂Si₂O₇ on GaN", "family": "amorphous insulators on GaN and silicon carbide", "design": {"channel": "GaN", "host": "B", "guest": "Si", "share": 0.5, "nitrogen": 0}, "what": "one periodic stack of amorphous B₂Si₂O₇ and GaN(0001), with two interfaces", "formula": "Ga120B24H18N120O93Si24", "method": "Quenched from the melt with the learned potential PET-MAD, and partly relaxed in r²SCAN with the channel's inner planes held. The barriers use this stack's line-up, HSE06 edges for the channel, and dielectric-dependent PBE0 edges for the vibrating glass. The channel is two mirrored halves, whose backs are capped with hydrogen and face each other across a gap.", "check_against_measurements": {"summary": "Barriers for holes were compared with 18 photoemission values from three groups, mostly of simple oxides on GaN. A change of insulator within one group's values was 0.63 eV off, against 1.03 eV for predicting no change, but among the metal oxides alone it was hardly better than predicting no change. Barriers for electrons failed the same check (1.6 eV off, no better than no change), and oxynitrides, the interface's own dipole and the other properties are unchecked.", "properties": {"barrier for holes": {"bar": "missed, with an error in a change of 0.63 eV, where 0.5 was allowed and predicting no change gives 1.03", "least_change_taken_as_resolved": "0.65 eV"}}, "failed": {"barrier for electrons": "an error in a change of 1.63 eV, against a bar of 0.50 and 1.60 for predicting no change"}}, "known_limit": "Against 12 measured cases on GaN and SiC, ten of this method's conduction edges were within about 0.8 eV, as often high as low. MgO's was about 3 eV too low, and that of an oxide of Al and Ti 1.5 eV too high. So a change in the barrier for electrons between insulators was no better than predicting none.", "caveats": ["By our own rule, a cell is partly crystallised if its cations' strongest Bragg peak is over half a perfect crystal's. Glassy ones have 0.15 to 0.4 of it, and some lie between.", "The hybrid's gaps of these glasses can miss those of real films by about 2 eV either way. Silica's is 9.9 eV against a measured 8.9 (Afanas'ev and Stesmans, 2000), and MgO's barriers on GaN are 2.3 eV for holes and 0.1 for electrons, against a measured 1.2 and 2.8 (Supardan and colleagues, 2019)."], "against_photoemission": "This very pair wasn't compared. In the check's SiO₂ on GaN, the barrier for holes is within 0.1 eV of the median of 2 series of measurements (whose values span 1.2 eV). This design may miss by another amount.", "quench_ps": 14.1, "partly_crystallised": false, "strongest_bragg_peak_of_the_cations": 0.151, "barriers_ev": {"electrons": 4.07, "holes": 3.202}, "r2scan_gap_at_one_k_point_ev": 2.408, "largest_force_left_ev_angstrom": 0.157, "structure_from_learned_potential": {"lattice_angstrom": [[9.567, 5.524, 0.0], [-9.567, 5.524, 0.0], [0.0, 0.0, 46.304]], "sites_fractional": [["Ga", 0.0022, 0.4948, 0.6063], ["Ga", 0.1602, 0.8257, 0.6053], ["Ga", 0.0053, 0.0071, 0.6047], ["Ga", 0.1753, 0.3338, 0.6068], ["Ga", 0.3329, 0.6673, 0.6032], ["Ga", 0.342, 0.1681, 0.6066], ["Ga", 0.4977, 0.5033, 0.6034], ["Ga", 0.6687, 0.8335, 0.6016], ["Ga", 0.499, 0.9979, 0.6068], ["Ga", 0.6689, 0.34, 0.6078], ["Ga", 0.8283, 0.6655, 0.6051], ["Ga", 0.824, 0.1514, 0.6078], ["N", 0.1646, 0.6632, 0.5911], ["N", 0.3302, 0.9943, 0.5925], ["N", 0.1775, 0.1697, 0.5918], ["N", 0.3327, 0.5027, 0.5899], ["N", 0.502, 0.8367, 0.5913], ["N", 0.5039, 0.3385, 0.5923], ["N", 0.6655, 0.6649, 0.5898], ["N", 0.8368, 0.999, 0.5901], ["N", 0.6643, 0.1695, 0.5942], ["N", 0.8387, 0.5031, 0.5925], ["N", 0.9954, 0.8336, 0.5926], ["N", 0.9974, 0.3213, 0.5944], ["Ga", 0.1659, 0.6661, 0.5495], ["Ga", 0.3328, 0.9992, 0.5503], ["Ga", 0.1689, 0.1677, 0.55], ["Ga", 0.3329, 0.5001, 0.5489], ["Ga", 0.4999, 0.8343, 0.5493], ["Ga", 0.5007, 0.3337, 0.5501], ["Ga", 0.6667, 0.666, 0.5486], ["Ga", 0.8346, 0.001, 0.5489], ["Ga", 0.6665, 0.1673, 0.551], ["Ga", 0.8343, 0.5003, 0.5503], ["Ga", 0.999, 0.8335, 0.55], ["Ga", 0.9997, 0.3309, 0.5511], ["N", 0.0, 0.5, 0.536], ["N", 0.1667, 0.8333, 0.536], ["N", 0.0, 0.0, 0.536], ["N", 0.1667, 0.3333, 0.536], ["N", 0.3333, 0.6667, 0.536], ["N", 0.3333, 0.1667, 0.536], ["N", 0.5, 0.5, 0.536], ["N", 0.6667, 0.8333, 0.536], ["N", 0.5, 0.0, 0.536], ["N", 0.6667, 0.3333, 0.536], ["N", 0.8333, 0.6667, 0.536], ["N", 0.8333, 0.1667, 0.536], ["Ga", 0.0, 0.5, 0.4938], ["Ga", 0.1667, 0.8333, 0.4938], ["Ga", 0.0, 0.0, 0.4938], ["Ga", 0.1667, 0.3333, 0.4938], ["Ga", 0.3333, 0.6667, 0.4938], ["Ga", 0.3333, 0.1667, 0.4938], ["Ga", 0.5, 0.5, 0.4938], ["Ga", 0.6667, 0.8333, 0.4938], ["Ga", 0.5, 0.0, 0.4938], ["Ga", 0.6667, 0.3333, 0.4938], ["Ga", 0.8333, 0.6667, 0.4938], ["Ga", 0.8333, 0.1667, 0.4938], ["N", 0.1667, 0.6667, 0.4799], ["N", 0.3333, 1.0, 0.4799], ["N", 0.1667, 0.1667, 0.4799], ["N", 0.3333, 0.5, 0.4799], ["N", 0.5, 0.8333, 0.4799], ["N", 0.5, 0.3333, 0.4799], ["N", 0.6667, 0.6667, 0.4799], ["N", 0.8333, 1.0, 0.4799], ["N", 0.6667, 0.1667, 0.4799], ["N", 0.8333, 0.5, 0.4799], ["N", 0.0, 0.8333, 0.4799], ["N", 1.0, 0.3333, 0.4799], ["Ga", 0.1667, 0.6667, 0.4377], ["Ga", 0.3333, 1.0, 0.4377], ["Ga", 0.1667, 0.1667, 0.4377], ["Ga", 0.3333, 0.5, 0.4377], ["Ga", 0.5, 0.8333, 0.4377], ["Ga", 0.5, 0.3333, 0.4377], ["Ga", 0.6667, 0.6667, 0.4377], ["Ga", 0.8333, 1.0, 0.4377], ["Ga", 0.6667, 0.1667, 0.4377], ["Ga", 0.8333, 0.5, 0.4377], ["Ga", 0.0, 0.8333, 0.4377], ["Ga", 1.0, 0.3333, 0.4377], ["N", 0.0, 0.5, 0.4239], ["N", 0.1667, 0.8333, 0.4239], ["N", 0.0, 0.0, 0.4239], ["N", 0.1667, 0.3333, 0.4239], ["N", 0.3333, 0.6667, 0.4239], ["N", 0.3333, 0.1667, 0.4239], ["N", 0.5, 0.5, 0.4239], ["N", 0.6667, 0.8333, 0.4239], ["N", 0.5, 0.0, 0.4239], ["N", 0.6667, 0.3333, 0.4239], ["N", 0.8333, 0.6667, 0.4239], ["N", 0.8333, 0.1667, 0.4239], ["Ga", 0.0, 0.5, 0.3816], ["Ga", 0.1667, 0.8333, 0.3816], ["Ga", 0.0, 0.0, 0.3816], ["Ga", 0.1667, 0.3333, 0.3816], ["Ga", 0.3333, 0.6667, 0.3816], ["Ga", 0.3333, 0.1667, 0.3816], ["Ga", 0.5, 0.5, 0.3816], ["Ga", 0.6667, 0.8333, 0.3816], ["Ga", 0.5, 0.0, 0.3816], ["Ga", 0.6667, 0.3333, 0.3816], ["Ga", 0.8333, 0.6667, 0.3816], ["Ga", 0.8333, 0.1667, 0.3816], ["N", 0.1667, 0.6667, 0.3678], ["N", 0.3333, 1.0, 0.3678], ["N", 0.1667, 0.1667, 0.3678], ["N", 0.3333, 0.5, 0.3678], ["N", 0.5, 0.8333, 0.3678], ["N", 0.5, 0.3333, 0.3678], ["N", 0.6667, 0.6667, 0.3678], ["N", 0.8333, 1.0, 0.3678], ["N", 0.6667, 0.1667, 0.3678], ["N", 0.8333, 0.5, 0.3678], ["N", 0.0, 0.8333, 0.3678], ["N", 1.0, 0.3333, 0.3678], ["H", 0.3333, 1.0, 0.3457], ["H", 0.1667, 0.1667, 0.3457], ["H", 0.3333, 0.5, 0.3457], ["H", 0.5, 0.8333, 0.3457], ["H", 0.6667, 0.6667, 0.3457], ["H", 0.6667, 0.1667, 0.3457], ["H", 0.8333, 0.5, 0.3457], ["H", 0.0, 0.8333, 0.3457], ["H", 1.0, 0.3333, 0.3457], ["Ga", 0.9882, 0.4873, 0.0015], ["Ga", 0.1591, 0.8251, 1.0], ["Ga", 0.9997, 0.9955, 0.9981], ["Ga", 0.16, 0.3337, 0.9986], ["Ga", 0.3281, 0.6621, 0.9987], ["Ga", 0.3292, 0.1611, 0.9999], ["Ga", 0.496, 0.4931, 0.9997], ["Ga", 0.6544, 0.8255, 0.9988], ["Ga", 0.4949, 0.9971, 0.0028], ["Ga", 0.6691, 0.3301, 0.0044], ["Ga", 0.8322, 0.6665, 0.999], ["Ga", 0.8318, 0.1578, 0.0015], ["N", 0.1597, 0.6579, 0.0122], ["N", 0.3262, 0.9955, 0.0147], ["N", 0.1666, 0.169, 0.0124], ["N", 0.3309, 0.4984, 0.0127], ["N", 0.4909, 0.8281, 0.0145], ["N", 0.4978, 0.3244, 0.0138], ["N", 0.6615, 0.6618, 0.0125], ["N", 0.8279, 0.9866, 0.0129], ["N", 0.6667, 0.1632, 0.0147], ["N", 0.8277, 0.5005, 0.0151], ["N", 0.9963, 0.8298, 0.0145], ["N", 0.9957, 0.3259, 0.0165], ["Ga", 0.1663, 0.6659, 0.0554], ["Ga", 0.3318, 0.9996, 0.0564], ["Ga", 0.1663, 0.1674, 0.0552], ["Ga", 0.3324, 0.4997, 0.0553], ["Ga", 0.499, 0.8319, 0.0563], ["Ga", 0.4989, 0.3319, 0.0564], ["Ga", 0.6666, 0.6664, 0.0552], ["Ga", 0.8331, 0.9974, 0.0554], ["Ga", 0.6676, 0.1662, 0.057], ["Ga", 0.8335, 0.5014, 0.0569], ["Ga", 0.9995, 0.8333, 0.0558], ["Ga", 0.0001, 0.3324, 0.057], ["N", 0.0, 0.5, 0.0699], ["N", 0.1667, 0.8333, 0.0699], ["N", 0.0, 0.0, 0.0699], ["N", 0.1667, 0.3333, 0.0699], ["N", 0.3333, 0.6667, 0.0699], ["N", 0.3333, 0.1667, 0.0699], ["N", 0.5, 0.5, 0.0699], ["N", 0.6667, 0.8333, 0.0699], ["N", 0.5, 0.0, 0.0699], ["N", 0.6667, 0.3333, 0.0699], ["N", 0.8333, 0.6667, 0.0699], ["N", 0.8333, 0.1667, 0.0699], ["Ga", 0.0, 0.5, 0.1122], ["Ga", 0.1667, 0.8333, 0.1122], ["Ga", 0.0, 0.0, 0.1122], ["Ga", 0.1667, 0.3333, 0.1122], ["Ga", 0.3333, 0.6667, 0.1122], ["Ga", 0.3333, 0.1667, 0.1122], ["Ga", 0.5, 0.5, 0.1122], ["Ga", 0.6667, 0.8333, 0.1122], ["Ga", 0.5, 0.0, 0.1122], ["Ga", 0.6667, 0.3333, 0.1122], ["Ga", 0.8333, 0.6667, 0.1122], ["Ga", 0.8333, 0.1667, 0.1122], ["N", 0.1667, 0.6667, 0.126], ["N", 0.3333, 1.0, 0.126], ["N", 0.1667, 0.1667, 0.126], ["N", 0.3333, 0.5, 0.126], ["N", 0.5, 0.8333, 0.126], ["N", 0.5, 0.3333, 0.126], ["N", 0.6667, 0.6667, 0.126], ["N", 0.8333, 1.0, 0.126], ["N", 0.6667, 0.1667, 0.126], ["N", 0.8333, 0.5, 0.126], ["N", 0.0, 0.8333, 0.126], ["N", 1.0, 0.3333, 0.126], ["Ga", 0.1667, 0.6667, 0.1683], ["Ga", 0.3333, 1.0, 0.1683], ["Ga", 0.1667, 0.1667, 0.1683], ["Ga", 0.3333, 0.5, 0.1683], ["Ga", 0.5, 0.8333, 0.1683], ["Ga", 0.5, 0.3333, 0.1683], ["Ga", 0.6667, 0.6667, 0.1683], ["Ga", 0.8333, 1.0, 0.1683], ["Ga", 0.6667, 0.1667, 0.1683], ["Ga", 0.8333, 0.5, 0.1683], ["Ga", 0.0, 0.8333, 0.1683], ["Ga", 1.0, 0.3333, 0.1683], ["N", 0.0, 0.5, 0.1821], ["N", 0.1667, 0.8333, 0.1821], ["N", 0.0, 0.0, 0.1821], ["N", 0.1667, 0.3333, 0.1821], ["N", 0.3333, 0.6667, 0.1821], ["N", 0.3333, 0.1667, 0.1821], ["N", 0.5, 0.5, 0.1821], ["N", 0.6667, 0.8333, 0.1821], ["N", 0.5, 0.0, 0.1821], ["N", 0.6667, 0.3333, 0.1821], ["N", 0.8333, 0.6667, 0.1821], ["N", 0.8333, 0.1667, 0.1821], ["Ga", 0.0, 0.5, 0.2244], ["Ga", 0.1667, 0.8333, 0.2244], ["Ga", 0.0, 0.0, 0.2244], ["Ga", 0.1667, 0.3333, 0.2244], ["Ga", 0.3333, 0.6667, 0.2244], ["Ga", 0.3333, 0.1667, 0.2244], ["Ga", 0.5, 0.5, 0.2244], ["Ga", 0.6667, 0.8333, 0.2244], ["Ga", 0.5, 0.0, 0.2244], ["Ga", 0.6667, 0.3333, 0.2244], ["Ga", 0.8333, 0.6667, 0.2244], ["Ga", 0.8333, 0.1667, 0.2244], ["N", 0.1667, 0.6667, 0.2382], ["N", 0.3333, 1.0, 0.2382], ["N", 0.1667, 0.1667, 0.2382], ["N", 0.3333, 0.5, 0.2382], ["N", 0.5, 0.8333, 0.2382], ["N", 0.5, 0.3333, 0.2382], ["N", 0.6667, 0.6667, 0.2382], ["N", 0.8333, 1.0, 0.2382], ["N", 0.6667, 0.1667, 0.2382], ["N", 0.8333, 0.5, 0.2382], ["N", 0.0, 0.8333, 0.2382], ["N", 1.0, 0.3333, 0.2382], ["H", 0.3333, 1.0, 0.2602], ["H", 0.1667, 0.1667, 0.2602], ["H", 0.3333, 0.5, 0.2602], ["H", 0.5, 0.8333, 0.2602], ["H", 0.6667, 0.6667, 0.2602], ["H", 0.6667, 0.1667, 0.2602], ["H", 0.8333, 0.5, 0.2602], ["H", 0.0, 0.8333, 0.2602], ["H", 1.0, 0.3333, 0.2602], ["O", 0.4314, 0.9454, 0.6484], ["Si", 0.9808, 0.0067, 0.6732], ["Si", 0.1536, 0.3403, 0.8481], ["B", 0.9445, 0.6674, 0.7992], ["O", 0.8147, 0.5949, 0.787], ["O", 0.4685, 0.5402, 0.8735], ["O", 0.5056, 0.0176, 0.9642], ["O", 0.2173, 0.8803, 0.8246], ["B", 0.6546, 0.9188, 0.8667], ["B", 0.023, 0.4284, 0.6686], ["O", 0.7489, 0.6222, 0.6452], ["O", 0.8598, 0.1511, 0.9631], ["O", 0.6402, 0.3311, 0.8839], ["O", 0.0547, 0.7135, 0.7092], ["O", 0.7535, 0.9817, 0.8455], ["B", 0.3691, 0.4848, 0.6561], ["O", 0.8741, 0.5129, 0.7431], ["O", 0.5554, 0.8407, 0.6813], ["O", 0.6255, 0.7866, 0.8754], ["O", 0.8154, 0.6779, 0.7369], ["O", 0.079, 0.1048, 0.6989], ["O", 0.5618, 0.2717, 0.9457], ["O", 0.2289, 0.9785, 0.675], ["O", 0.599, 0.7833, 0.7281], ["Si", 0.3912, 0.058, 0.6663], ["O", 0.2502, 0.7113, 0.7907], ["B", 0.2785, 0.6274, 0.8469], ["O", 0.2158, 0.2614, 0.8289], ["O", 0.592, 0.8009, 0.9612], ["B", 0.5054, 0.6745, 0.8664], ["O", 0.508, 0.4587, 0.7531], ["O", 0.9101, 0.4125, 0.9669], ["B", 0.3188, 0.4027, 0.7033], ["O", 0.9592, 0.0125, 0.81], ["Si", 0.6502, 0.8335, 0.761], ["O", 0.2207, 0.639, 0.7381], ["B", 0.1704, 0.9759, 0.9577], ["O", 0.1663, 0.8526, 0.9607], ["O", 0.6331, 0.1315, 0.7989], ["O", 0.8654, 0.7683, 0.9067], ["O", 0.4588, 0.0405, 0.9113], ["O", 0.459, 0.4316, 0.9631], ["O", 0.749, 0.2182, 0.6991], ["O", 0.6033, 0.1055, 0.7469], ["O", 0.3483, 0.5094, 0.6845], ["O", 0.4222, 0.1746, 0.6424], ["B", 0.6007, 0.7662, 0.6993], ["Si", 0.2172, 0.579, 0.7698], ["O", 0.7157, 0.0315, 0.6389], ["O", 0.6906, 0.8058, 0.6414], ["O", 0.338, 0.6853, 0.9556], ["Si", 0.938, 0.8343, 0.8765], ["O", 0.0745, 0.1299, 0.7564], ["O", 0.8432, 0.3534, 0.7926], ["O", 0.5829, 0.921, 0.7754], ["O", 0.0245, 0.0747, 0.6415], ["B", 0.7305, 0.9392, 0.6558], ["O", 0.2663, 0.3758, 0.6419], ["B", 0.9454, 0.3303, 0.7828], ["O", 0.3477, 0.1699, 0.7977], ["O", 0.4198, 0.7052, 0.8503], ["O", 0.6429, 0.6829, 0.6861], ["O", 0.5919, 0.9863, 0.8789], ["Si", 0.2112, 0.8357, 0.791], ["Si", 0.6124, 0.1834, 0.717], ["O", 0.3593, 0.679, 0.6423], ["Si", 0.5252, 0.3945, 0.936], ["Si", 0.3688, 0.2898, 0.8199], ["B", 0.8786, 0.2354, 0.6978], ["B", 0.9029, 0.3243, 0.8524], ["B", 0.4834, 0.7861, 0.946], ["O", 0.9837, 0.861, 0.6722], ["O", 0.5078, 0.552, 0.6441], ["O", 0.3417, 0.5389, 0.9202], ["B", 0.5476, 0.302, 0.8663], ["O", 0.2016, 0.3455, 0.8813], ["O", 0.4475, 0.2703, 0.8478], ["O", 0.8096, 0.5353, 0.6864], ["O", 0.3382, 0.5409, 0.7737], ["O", 0.4878, 0.8411, 0.9195], ["O", 0.8168, 0.9364, 0.7617], ["B", 0.6486, 0.6687, 0.656], ["O", 0.9397, 0.3221, 0.9181], ["O", 0.2949, 0.768, 0.69], ["O", 0.0677, 0.8061, 0.8732], ["O", 0.0419, 0.4972, 0.644], ["O", 0.605, 0.6973, 0.7811], ["O", 0.1461, 0.5758, 0.9186], ["B", 0.2612, 0.5875, 0.9312], ["B", 0.7552, 0.5089, 0.6594], ["B", 0.337, 0.1067, 0.7719], ["O", 0.4045, 0.3463, 0.7028], ["O", 0.2009, 0.6812, 0.8572], ["O", 0.1243, 0.3672, 0.9614], ["Si", 0.46, 0.1017, 0.9433], ["O", 0.0682, 0.0067, 0.9612], ["O", 0.211, 0.3542, 0.7225], ["Si", 0.4697, 0.3273, 0.7326], ["O", 0.0766, 0.4987, 0.6941], ["O", 0.8208, 0.9741, 0.6788], ["O", 0.4819, 0.0951, 0.6953], ["O", 0.7136, 0.3881, 0.646], ["Si", 0.1616, 0.6527, 0.7076], ["O", 0.8568, 0.6754, 0.9606], ["O", 0.6595, 0.5303, 0.924], ["O", 0.1107, 0.7849, 0.6432], ["O", 0.9841, 0.0006, 0.8703], ["O", 0.3618, 0.1772, 0.7467], ["O", 0.3129, 0.0979, 0.9561], ["O", 0.6095, 0.3248, 0.7245], ["Si", 0.8889, 0.614, 0.7151], ["Si", 0.407, 0.7996, 0.6655], ["Si", 0.9598, 0.3088, 0.9522], ["O", 0.048, 0.7647, 0.7811], ["Si", 0.1136, 0.7514, 0.8456], ["O", 0.7741, 0.2656, 0.8392], ["B", 0.8269, 0.5918, 0.7577], ["O", 0.9856, 0.2663, 0.8452], ["O", 0.9487, 0.2844, 0.6717], ["O", 0.3048, 0.9694, 0.7709], ["B", 0.7473, 0.2464, 0.8103], ["Si", 0.9419, 0.0667, 0.7785], ["O", 0.0724, 0.436, 0.775], ["O", 0.907, 0.5572, 0.9144], ["O", 0.4032, 0.3376, 0.9111], ["O", 0.9344, 0.2085, 0.7216], ["B", 0.6088, 0.0557, 0.7736], ["B", 0.108, 0.8696, 0.6638], ["Si", 0.9857, 0.4751, 0.905], ["Si", 0.8838, 0.9536, 0.8409], ["Si", 0.3515, 0.4366, 0.8967], ["B", 0.5137, 0.9559, 0.9037], ["O", 0.2193, 0.4971, 0.8352], ["O", 0.9101, 0.1921, 0.7835], ["O", 0.4648, 0.4476, 0.8082], ["O", 0.8442, 0.7892, 0.846], ["Si", 0.0758, 0.1986, 0.7251], ["O", 0.956, 0.4369, 0.8707], ["Si", 0.8259, 0.6328, 0.9274], ["Si", 0.4795, 0.5375, 0.7794], ["O", 0.9772, 0.644, 0.8263]]}, "structure_after_r2scan": {"lattice_angstrom": [[9.567, 5.524, 0.0], [-9.567, 5.524, 0.0], [0.0, 0.0, 46.304]], "sites_fractional": [["Ga", 0.0037, 0.4958, 0.6065], ["Ga", 0.1612, 0.8268, 0.6057], ["Ga", 0.0071, 0.0082, 0.6048], ["Ga", 0.1775, 0.3351, 0.607], ["Ga", 0.3347, 0.669, 0.6036], ["Ga", 0.3433, 0.1691, 0.6068], ["Ga", 0.4989, 0.5042, 0.6036], ["Ga", 0.6705, 0.8344, 0.6018], ["Ga", 0.4998, 0.9988, 0.6068], ["Ga", 0.6703, 0.3408, 0.6081], ["Ga", 0.8296, 0.6659, 0.6052], ["Ga", 0.8257, 0.153, 0.6079], ["N", 0.1662, 0.6646, 0.5914], ["N", 0.3315, 0.9954, 0.5927], ["N", 0.1788, 0.171, 0.5919], ["N", 0.3347, 0.5046, 0.5901], ["N", 0.5041, 0.8382, 0.5914], ["N", 0.5052, 0.3395, 0.5925], ["N", 0.6669, 0.6658, 0.59], ["N", 0.8383, 0.9999, 0.5902], ["N", 0.6656, 0.1703, 0.5943], ["N", 0.84, 0.5038, 0.5926], ["N", 0.9965, 0.8342, 0.5926], ["N", 0.9994, 0.3226, 0.5945], ["Ga", 0.1662, 0.6663, 0.5497], ["Ga", 0.3328, 0.9993, 0.5504], ["Ga", 0.1692, 0.168, 0.5501], ["Ga", 0.333, 0.5003, 0.549], ["Ga", 0.5001, 0.8344, 0.5494], ["Ga", 0.5008, 0.3339, 0.5502], ["Ga", 0.6668, 0.6661, 0.5487], ["Ga", 0.8348, 0.001, 0.5491], ["Ga", 0.6666, 0.1675, 0.551], ["Ga", 0.8345, 0.5005, 0.5504], ["Ga", 0.9992, 0.8336, 0.5501], ["Ga", 0.9999, 0.331, 0.5512], ["N", 0.0, 0.5, 0.536], ["N", 0.1667, 0.8333, 0.536], ["N", 0.0, 0.0, 0.536], ["N", 0.1667, 0.3333, 0.536], ["N", 0.3333, 0.6667, 0.536], ["N", 0.3333, 0.1667, 0.536], ["N", 0.5, 0.5, 0.536], ["N", 0.6667, 0.8333, 0.536], ["N", 0.5, 0.0, 0.536], ["N", 0.6667, 0.3333, 0.536], ["N", 0.8333, 0.6667, 0.536], ["N", 0.8333, 0.1667, 0.536], ["Ga", 0.0, 0.5, 0.4938], ["Ga", 0.1667, 0.8333, 0.4938], ["Ga", 0.0, 0.0, 0.4938], ["Ga", 0.1667, 0.3333, 0.4938], ["Ga", 0.3333, 0.6667, 0.4938], ["Ga", 0.3333, 0.1667, 0.4938], ["Ga", 0.5, 0.5, 0.4938], ["Ga", 0.6667, 0.8333, 0.4938], ["Ga", 0.5, 0.0, 0.4938], ["Ga", 0.6667, 0.3333, 0.4938], ["Ga", 0.8333, 0.6667, 0.4938], ["Ga", 0.8333, 0.1667, 0.4938], ["N", 0.1667, 0.6667, 0.4799], ["N", 0.3333, 1.0, 0.4799], ["N", 0.1667, 0.1667, 0.4799], ["N", 0.3333, 0.5, 0.4799], ["N", 0.5, 0.8333, 0.4799], ["N", 0.5, 0.3333, 0.4799], ["N", 0.6667, 0.6667, 0.4799], ["N", 0.8333, 1.0, 0.4799], ["N", 0.6667, 0.1667, 0.4799], ["N", 0.8333, 0.5, 0.4799], ["N", 0.0, 0.8333, 0.4799], ["N", 1.0, 0.3333, 0.4799], ["Ga", 0.1667, 0.6667, 0.4377], ["Ga", 0.3333, 1.0, 0.4377], ["Ga", 0.1667, 0.1667, 0.4377], ["Ga", 0.3333, 0.5, 0.4377], ["Ga", 0.5, 0.8333, 0.4377], ["Ga", 0.5, 0.3333, 0.4377], ["Ga", 0.6667, 0.6667, 0.4377], ["Ga", 0.8333, 1.0, 0.4377], ["Ga", 0.6667, 0.1667, 0.4377], ["Ga", 0.8333, 0.5, 0.4377], ["Ga", 0.0, 0.8333, 0.4377], ["Ga", 1.0, 0.3333, 0.4377], ["N", 0.0, 0.5, 0.4239], ["N", 0.1667, 0.8333, 0.4239], ["N", 0.0, 0.0, 0.4239], ["N", 0.1667, 0.3333, 0.4239], ["N", 0.3333, 0.6667, 0.4239], ["N", 0.3333, 0.1667, 0.4239], ["N", 0.5, 0.5, 0.4239], ["N", 0.6667, 0.8333, 0.4239], ["N", 0.5, 0.0, 0.4239], ["N", 0.6667, 0.3333, 0.4239], ["N", 0.8333, 0.6667, 0.4239], ["N", 0.8333, 0.1667, 0.4239], ["Ga", 0.0, 0.5, 0.3816], ["Ga", 0.1667, 0.8333, 0.3816], ["Ga", 0.0, 0.0, 0.3816], ["Ga", 0.1667, 0.3333, 0.3816], ["Ga", 0.3333, 0.6667, 0.3816], ["Ga", 0.3333, 0.1667, 0.3816], ["Ga", 0.5, 0.5, 0.3816], ["Ga", 0.6667, 0.8333, 0.3816], ["Ga", 0.5, 0.0, 0.3816], ["Ga", 0.6667, 0.3333, 0.3816], ["Ga", 0.8333, 0.6667, 0.3816], ["Ga", 0.8333, 0.1667, 0.3816], ["N", 0.1667, 0.6667, 0.3678], ["N", 0.3333, 1.0, 0.3678], ["N", 0.1667, 0.1667, 0.3678], ["N", 0.3333, 0.5, 0.3678], ["N", 0.5, 0.8333, 0.3678], ["N", 0.5, 0.3333, 0.3678], ["N", 0.6667, 0.6667, 0.3678], ["N", 0.8333, 1.0, 0.3678], ["N", 0.6667, 0.1667, 0.3678], ["N", 0.8333, 0.5, 0.3678], ["N", 0.0, 0.8333, 0.3678], ["N", 1.0, 0.3333, 0.3678], ["H", 0.3333, 1.0, 0.3457], ["H", 0.1667, 0.1667, 0.3457], ["H", 0.3333, 0.5, 0.3457], ["H", 0.5, 0.8333, 0.3457], ["H", 0.6667, 0.6667, 0.3457], ["H", 0.6667, 0.1667, 0.3457], ["H", 0.8333, 0.5, 0.3457], ["H", 0.0, 0.8333, 0.3457], ["H", 1.0, 0.3333, 0.3457], ["Ga", 0.9895, 0.49, 0.0016], ["Ga", 0.1609, 0.8278, 1.0], ["Ga", 0.0006, 0.9974, 0.9984], ["Ga", 0.1614, 0.3359, 0.9987], ["Ga", 0.3295, 0.6645, 0.9989], ["Ga", 0.3299, 0.1635, 0.0003], ["Ga", 0.4976, 0.4962, 0.0], ["Ga", 0.6556, 0.8282, 0.9985], ["Ga", 0.4967, 0.0008, 0.0029], ["Ga", 0.6695, 0.3318, 0.0038], ["Ga", 0.8337, 0.6687, 0.9992], ["Ga", 0.8331, 0.1603, 0.0014], ["N", 0.1613, 0.6606, 0.0123], ["N", 0.3274, 0.9976, 0.0149], ["N", 0.167, 0.1707, 0.0127], ["N", 0.3319, 0.5005, 0.0129], ["N", 0.4922, 0.8309, 0.0144], ["N", 0.4988, 0.327, 0.0137], ["N", 0.6633, 0.665, 0.0125], ["N", 0.8292, 0.9891, 0.0128], ["N", 0.6688, 0.1662, 0.0149], ["N", 0.8284, 0.5018, 0.015], ["N", 0.998, 0.8318, 0.0145], ["N", 0.9969, 0.3284, 0.0164], ["Ga", 0.1665, 0.6662, 0.0555], ["Ga", 0.332, 0.9997, 0.0564], ["Ga", 0.1663, 0.1677, 0.0553], ["Ga", 0.3323, 0.4999, 0.0554], ["Ga", 0.499, 0.8323, 0.0562], ["Ga", 0.4991, 0.3322, 0.0564], ["Ga", 0.6668, 0.667, 0.0552], ["Ga", 0.8331, 0.9977, 0.0553], ["Ga", 0.6678, 0.1667, 0.0569], ["Ga", 0.8333, 0.5014, 0.0567], ["Ga", 0.9997, 0.8335, 0.0559], ["Ga", 0.0002, 0.3326, 0.0569], ["N", 0.0, 0.5, 0.0699], ["N", 0.1667, 0.8333, 0.0699], ["N", 0.0, 0.0, 0.0699], ["N", 0.1667, 0.3333, 0.0699], ["N", 0.3333, 0.6667, 0.0699], ["N", 0.3333, 0.1667, 0.0699], ["N", 0.5, 0.5, 0.0699], ["N", 0.6667, 0.8333, 0.0699], ["N", 0.5, 0.0, 0.0699], ["N", 0.6667, 0.3333, 0.0699], ["N", 0.8333, 0.6667, 0.0699], ["N", 0.8333, 0.1667, 0.0699], ["Ga", 0.0, 0.5, 0.1122], ["Ga", 0.1667, 0.8333, 0.1122], ["Ga", 0.0, 0.0, 0.1122], ["Ga", 0.1667, 0.3333, 0.1122], ["Ga", 0.3333, 0.6667, 0.1122], ["Ga", 0.3333, 0.1667, 0.1122], ["Ga", 0.5, 0.5, 0.1122], ["Ga", 0.6667, 0.8333, 0.1122], ["Ga", 0.5, 0.0, 0.1122], ["Ga", 0.6667, 0.3333, 0.1122], ["Ga", 0.8333, 0.6667, 0.1122], ["Ga", 0.8333, 0.1667, 0.1122], ["N", 0.1667, 0.6667, 0.126], ["N", 0.3333, 1.0, 0.126], ["N", 0.1667, 0.1667, 0.126], ["N", 0.3333, 0.5, 0.126], ["N", 0.5, 0.8333, 0.126], ["N", 0.5, 0.3333, 0.126], ["N", 0.6667, 0.6667, 0.126], ["N", 0.8333, 1.0, 0.126], ["N", 0.6667, 0.1667, 0.126], ["N", 0.8333, 0.5, 0.126], ["N", 0.0, 0.8333, 0.126], ["N", 1.0, 0.3333, 0.126], ["Ga", 0.1667, 0.6667, 0.1683], ["Ga", 0.3333, 1.0, 0.1683], ["Ga", 0.1667, 0.1667, 0.1683], ["Ga", 0.3333, 0.5, 0.1683], ["Ga", 0.5, 0.8333, 0.1683], ["Ga", 0.5, 0.3333, 0.1683], ["Ga", 0.6667, 0.6667, 0.1683], ["Ga", 0.8333, 1.0, 0.1683], ["Ga", 0.6667, 0.1667, 0.1683], ["Ga", 0.8333, 0.5, 0.1683], ["Ga", 0.0, 0.8333, 0.1683], ["Ga", 1.0, 0.3333, 0.1683], ["N", 0.0, 0.5, 0.1821], ["N", 0.1667, 0.8333, 0.1821], ["N", 0.0, 0.0, 0.1821], ["N", 0.1667, 0.3333, 0.1821], ["N", 0.3333, 0.6667, 0.1821], ["N", 0.3333, 0.1667, 0.1821], ["N", 0.5, 0.5, 0.1821], ["N", 0.6667, 0.8333, 0.1821], ["N", 0.5, 0.0, 0.1821], ["N", 0.6667, 0.3333, 0.1821], ["N", 0.8333, 0.6667, 0.1821], ["N", 0.8333, 0.1667, 0.1821], ["Ga", 0.0, 0.5, 0.2244], ["Ga", 0.1667, 0.8333, 0.2244], ["Ga", 0.0, 0.0, 0.2244], ["Ga", 0.1667, 0.3333, 0.2244], ["Ga", 0.3333, 0.6667, 0.2244], ["Ga", 0.3333, 0.1667, 0.2244], ["Ga", 0.5, 0.5, 0.2244], ["Ga", 0.6667, 0.8333, 0.2244], ["Ga", 0.5, 0.0, 0.2244], ["Ga", 0.6667, 0.3333, 0.2244], ["Ga", 0.8333, 0.6667, 0.2244], ["Ga", 0.8333, 0.1667, 0.2244], ["N", 0.1667, 0.6667, 0.2382], ["N", 0.3333, 1.0, 0.2382], ["N", 0.1667, 0.1667, 0.2382], ["N", 0.3333, 0.5, 0.2382], ["N", 0.5, 0.8333, 0.2382], ["N", 0.5, 0.3333, 0.2382], ["N", 0.6667, 0.6667, 0.2382], ["N", 0.8333, 1.0, 0.2382], ["N", 0.6667, 0.1667, 0.2382], ["N", 0.8333, 0.5, 0.2382], ["N", 0.0, 0.8333, 0.2382], ["N", 1.0, 0.3333, 0.2382], ["H", 0.3333, 1.0, 0.2602], ["H", 0.1667, 0.1667, 0.2602], ["H", 0.3333, 0.5, 0.2602], ["H", 0.5, 0.8333, 0.2602], ["H", 0.6667, 0.6667, 0.2602], ["H", 0.6667, 0.1667, 0.2602], ["H", 0.8333, 0.5, 0.2602], ["H", 0.0, 0.8333, 0.2602], ["H", 1.0, 0.3333, 0.2602], ["O", 0.4364, 0.9489, 0.6489], ["Si", 0.9862, 0.0072, 0.674], ["Si", 0.1597, 0.3503, 0.8475], ["B", 0.9538, 0.6795, 0.7993], ["O", 0.8247, 0.6056, 0.7869], ["O", 0.473, 0.5513, 0.8734], ["O", 0.5118, 0.0328, 0.9646], ["O", 0.2278, 0.8891, 0.8248], ["B", 0.6583, 0.9307, 0.8687], ["B", 0.0276, 0.4312, 0.6688], ["O", 0.7531, 0.6257, 0.6456], ["O", 0.8602, 0.1566, 0.9629], ["O", 0.6398, 0.3317, 0.8845], ["O", 0.0608, 0.7164, 0.7089], ["O", 0.7593, 0.9936, 0.8478], ["B", 0.3737, 0.4851, 0.6565], ["O", 0.8816, 0.5199, 0.7431], ["O", 0.5598, 0.8437, 0.6819], ["O", 0.6258, 0.7977, 0.8773], ["O", 0.8242, 0.686, 0.7366], ["O", 0.0849, 0.1065, 0.6995], ["O", 0.5642, 0.2831, 0.9463], ["O", 0.2341, 0.9785, 0.6764], ["O", 0.6058, 0.788, 0.7285], ["Si", 0.3953, 0.0605, 0.6668], ["O", 0.2573, 0.7159, 0.7911], ["B", 0.2848, 0.6378, 0.8465], ["O", 0.22, 0.2699, 0.8283], ["O", 0.5943, 0.8098, 0.9609], ["B", 0.5097, 0.6863, 0.8667], ["O", 0.5161, 0.4643, 0.7531], ["O", 0.9191, 0.4212, 0.9663], ["B", 0.3248, 0.4037, 0.7036], ["O", 0.9613, 0.0198, 0.8111], ["Si", 0.6573, 0.8386, 0.7614], ["O", 0.2251, 0.6422, 0.7385], ["B", 0.1723, 0.9808, 0.9578], ["O", 0.1718, 0.8592, 0.9609], ["O", 0.6375, 0.1387, 0.7987], ["O", 0.8762, 0.7802, 0.9077], ["O", 0.4569, 0.0499, 0.9118], ["O", 0.4687, 0.4489, 0.9627], ["O", 0.7562, 0.2212, 0.6995], ["O", 0.608, 0.108, 0.7469], ["O", 0.3523, 0.5097, 0.6848], ["O", 0.4209, 0.1748, 0.6428], ["B", 0.606, 0.7701, 0.6997], ["Si", 0.2234, 0.5832, 0.7701], ["O", 0.7236, 0.0365, 0.6396], ["O", 0.6947, 0.809, 0.6418], ["O", 0.3396, 0.6882, 0.956], ["Si", 0.9464, 0.8464, 0.8773], ["O", 0.0805, 0.1337, 0.7573], ["O", 0.8496, 0.3595, 0.7928], ["O", 0.5918, 0.9273, 0.7759], ["O", 0.0305, 0.0707, 0.642], ["B", 0.7381, 0.9435, 0.656], ["O", 0.2712, 0.377, 0.642], ["B", 0.9511, 0.3355, 0.783], ["O", 0.353, 0.1748, 0.7982], ["O", 0.4263, 0.7168, 0.8497], ["O", 0.6467, 0.6856, 0.6865], ["O", 0.5957, 0.9991, 0.8805], ["Si", 0.2217, 0.8426, 0.7914], ["Si", 0.6191, 0.1872, 0.7172], ["O", 0.3645, 0.6832, 0.6425], ["Si", 0.5303, 0.407, 0.9357], ["Si", 0.3729, 0.2955, 0.82], ["B", 0.8856, 0.2381, 0.6981], ["B", 0.9077, 0.3328, 0.8522], ["B", 0.4834, 0.792, 0.9462], ["O", 0.9883, 0.8612, 0.6743], ["O", 0.5118, 0.5549, 0.6443], ["O", 0.3446, 0.5477, 0.9198], ["B", 0.5508, 0.3069, 0.8663], ["O", 0.2071, 0.3541, 0.8806], ["O", 0.4489, 0.2768, 0.8484], ["O", 0.8139, 0.5378, 0.6865], ["O", 0.345, 0.5457, 0.7734], ["O", 0.4828, 0.85, 0.9204], ["O", 0.8238, 0.9404, 0.7622], ["B", 0.6523, 0.6718, 0.6564], ["O", 0.9445, 0.3279, 0.9178], ["O", 0.3007, 0.7704, 0.6904], ["O", 0.0774, 0.8202, 0.8735], ["O", 0.0427, 0.5001, 0.6443], ["O", 0.6112, 0.702, 0.7814], ["O", 0.1485, 0.5829, 0.9189], ["B", 0.2642, 0.5951, 0.9312], ["B", 0.7588, 0.5117, 0.6597], ["B", 0.3471, 0.1127, 0.7726], ["O", 0.4116, 0.3488, 0.7031], ["O", 0.2053, 0.6886, 0.8575], ["O", 0.127, 0.3665, 0.9612], ["Si", 0.4621, 0.1131, 0.9436], ["O", 0.0685, 0.0086, 0.9616], ["O", 0.2181, 0.3554, 0.7231], ["Si", 0.4784, 0.3322, 0.7329], ["O", 0.0832, 0.5017, 0.6942], ["O", 0.8267, 0.9762, 0.6794], ["O", 0.4885, 0.0999, 0.6954], ["O", 0.7139, 0.3901, 0.6463], ["Si", 0.1672, 0.6552, 0.7079], ["O", 0.8593, 0.6771, 0.9608], ["O", 0.6652, 0.5403, 0.9231], ["O", 0.1147, 0.7896, 0.6437], ["O", 0.9919, 0.0124, 0.8711], ["O", 0.3713, 0.1831, 0.7473], ["O", 0.3141, 0.1054, 0.9565], ["O", 0.6181, 0.3295, 0.7248], ["Si", 0.8948, 0.619, 0.7149], ["Si", 0.4126, 0.8033, 0.6658], ["Si", 0.964, 0.3132, 0.9519], ["O", 0.059, 0.7748, 0.7813], ["Si", 0.1219, 0.7631, 0.8461], ["O", 0.7785, 0.2736, 0.8392], ["B", 0.8365, 0.601, 0.7577], ["O", 0.9918, 0.2771, 0.8446], ["O", 0.9552, 0.2873, 0.6719], ["O", 0.3184, 0.9765, 0.7716], ["B", 0.7519, 0.253, 0.8103], ["Si", 0.9467, 0.0716, 0.7791], ["O", 0.0796, 0.4403, 0.7757], ["O", 0.91, 0.5632, 0.914], ["O", 0.4071, 0.3481, 0.9112], ["O", 0.9421, 0.2121, 0.7219], ["B", 0.6148, 0.0611, 0.7737], ["B", 0.1125, 0.8713, 0.665], ["Si", 0.989, 0.4811, 0.9051], ["Si", 0.8878, 0.9639, 0.8423], ["Si", 0.3561, 0.4464, 0.8962], ["B", 0.5127, 0.9659, 0.9046], ["O", 0.226, 0.5074, 0.8349], ["O", 0.9142, 0.1968, 0.7832], ["O", 0.4707, 0.4524, 0.8081], ["O", 0.8468, 0.7993, 0.8477], ["Si", 0.0824, 0.2007, 0.7258], ["O", 0.9601, 0.4445, 0.8708], ["Si", 0.8316, 0.6406, 0.9273], ["Si", 0.4861, 0.5423, 0.7793], ["O", 0.9836, 0.6592, 0.8269]]}, "definitions": "The barrier for holes is the channel's valence edge less the insulator's, and that for electrons is the insulator's conduction edge less the channel's. By our own rule, the glass's valence edge passes over one filled level for every 20 anions, which in oxides usually puts it 0.2 to 0.7 eV under the highest, and with nitrogen can put it further. Its conduction edge passes over up to as many empty levels that are spread over fewer than ten atoms.", "run_times": ["r²SCAN and HSE06 on the channel's crystal (4 atoms): 11 s on 16 vCPUs (Intel Xeon).", "melt, quench and vibrations of the glass with PET-MAD, 6 runs (121 atoms): 1,122 to 1,188 s each on 4 vCPUs (Intel Xeon).", "r²SCAN relaxation of the glass in the DFT code, 6 runs (121 atoms): 136 to 361 s each on 16 vCPUs (AMD EPYC, Intel Xeon).", "levels of the glass in the DFT code, once with HSE06 and twice with dielectric-dependent PBE0, 6 runs (121 atoms): 180 to 384 s each on 16 vCPUs (AMD EPYC, Intel Xeon).", "melt and quench of the insulator on the channel with PET-MAD, 10 runs (309 atoms): 1,429 to 2,361 s each on 16 vCPUs (AMD EPYC).", "r²SCAN relaxation of the stack in the DFT code, 10 runs (399 atoms): 293 to 725 s each on 16 vCPUs (AMD EPYC, Intel Xeon)."]}